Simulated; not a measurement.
{"formula": "WSe2", "space_group": "P6_3/mmc", "property": "point defect", "of": {"defect": "In on W's site"}, "method": {"name": "HSE06 supercell at one k-point, with the atoms relaxed from where r²SCAN+rVV10 left them after a search in PBEsol, and corrected for its size, with r²SCAN+rVV10's changes of energy in a larger supercell of 114 atoms", "program": "VASP 6.6.1, with our DFT code for the band gap and the permittivities, and pydefect 0.10.1 for the correction", "known_error": "This sort of defect wasn't checked systematically, but donors' levels deeper than 0.1 eV were 0.3 eV from measured ones on average, and anion vacancies' 0.5 eV; those tests had no larger supercell and no relaxation in the hybrid. This method failed a later check on impurities of many sorts, though it would have passed without the cases in Ge. It missed 11 of 52 measured levels, and we allowed at most a fifth. With each missed one put at a band edge, it was off by 17% of the gap on average, and a guess of mid-gap by 24%. That leaves out 54 more, which it hadn't settled or hadn't been run for. Of the 33 in hosts other than Ge it missed 2, and was off by 9%, against that guess's 24%."}, "notes": ["Charges from +1 to −1 were calculated, in a supercell of 54 atoms whose images lie 9.9 Å apart. There, at one mean-value k-point, away from Γ, VASP relaxed twelve defect structures with PBEsol, and then, with r²SCAN+rVV10, the best at each charge that the defect held. A relaxation stops, often at its first step in the second functional, once it is predicted to gain under 4 meV more in the first or 8 meV in the second, and that gain is counted. One that runs out of steps may have up to 50 meV left. The size correction (after Kumagai and Oba) uses a static permittivity of 6.4 to 14.6 by axis.", "No charge more negative than −1 was calculated, though it may reach one, so a level may be missing. This In has three valence electrons fewer than the W that it replaces, so the defect could take electrons as far as a charge of −3, and may well have further acceptor levels. Each charge's spin was chosen at a k-point that splits degenerate levels, and in PBEsol unless another came close there, so a higher one may be the true one. Only the nearest neighbours are listed, so longer bonds may be left out.", "The remaining notes are on the crystal's structure and ground state.", "The gap in r²SCAN+rVV10 is typically 20 to 30% too narrow, by our tests."], "caution": "Some of these results are doubtful; see the notes after them.", "structure": {"cell": {"a": 3.3, "c": 13.149}, "sites": [["W", "2c", "1/3", "2/3", 0.25], ["Se", "4f", "1/3", "2/3", 0.6233]], "relaxed_in": "r²SCAN+rVV10", "starting_structure": "a measured one from the Crystallography Open Database"}, "values": {"host_band_gap_eV": 1.52, "stable_charges": [0, -1], "further_charges_may_be_stable": true, "transition_levels": [{"charges": "0/-1", "above_valence_band_eV": 0.66, "below_conduction_band_eV": 0.87}], "capture_of_a_carrier": {"charge_before": 0, "captures": "electron", "zero_phonon_line_eV": 0.87, "relaxation_energy_eV": 0.1, "mean_phonon_energy_meV": 18, "huang_rhys_factor": 5.4, "classical_barrier_to_nonradiative_capture_eV": 1.55, "emission_peak_if_radiative_eV": 0.77, "emission_width_at_300_K_eV": 0.17}}, "ground_state": {"method": "r²SCAN+rVV10", "program": "our DFT code", "energy_above_hull_meV_per_atom": 0, "magnetic_order": "none"}, "notes_on_the_results": {"notes": ["VASP then relaxed the perfect cell and three of the defect's structures in HSE06, on the same lattice but without dispersion forces. The perfect cell's atoms moved by up to 0.02 Å, which gained 0.13 eV, and the defect's structures were given the same moves beforehand. The valence-band top is the perfect cell's highest level, moved by r²SCAN's step from its k-point to the true top. The gap of 1.52 eV is HSE06's by our DFT code on r²SCAN's structure, plus the 0.02 eV by which relaxing widened it at the cell's k-point. These values leave out spin–orbit coupling, which narrows the ground state's gap by 0.08 eV.", "With r²SCAN+rVV10, VASP also relaxed the states that are stable or nearly so in a larger supercell, of 114 atoms whose images lie 14.4 Å apart, and corrected them likewise. That changed their energies by +0.15 eV at +1, −0.05 eV at 0 and −0.05 eV at −1. HSE06 wasn't run in that cell, and its energies at those charges are given the same changes.", "As the Fermi level rises through the gap, the defect's charge goes from 0 to −1. (0/−1) lies 0.66 eV above the valence-band top and 0.87 eV below the conduction-band bottom. No positive state was found to be stable in the gap (though the crossing (+1/0) lies only 0.18 eV inside the valence band).", "Counting from the valence-band top, the study from r²SCAN+rVV10's energies, in HSE06's gap of 1.50 eV on r²SCAN's structure, has (0/−1) at 0.62 eV.", "At a charge of −1, with two unpaired electrons and 71% of the atoms' spin on four W, it has 6 Se at 2.65 Å, where W had 6 Se at 2.52 Å. At a charge of 0, with one unpaired electron and 68% of the atoms' spin on two W, it has 6 Se at 2.65 to 2.69 Å, where W had 6 Se at 2.52 Å.", "The defect's own relaxation in HSE06 gained 0.02 eV at +1, 0.01 eV at 0 and 0.01 eV at −1.", "At a charge of 0 the defect can capture an electron from the conduction-band bottom, which frees 0.87 eV. The atoms then move, by 1.8 amu^½ Å in mass-weighted distance, and give 0.10 eV to phonons, so the emission peaks at 0.77 eV. By the forces that set off that motion, the phonons' mean energy is 18 meV, and so the Huang–Rhys factor is 5.4. That makes the band 0.10 eV wide at half its height in the cold, and 0.17 eV at 300 K. The two states' parabolas cross 1.6 eV up, which is the classical barrier to capture without light. Any error in HSE06's gap passes into these energies. Stiff modes rule the phonons' mean energy, so the Huang–Rhys factor is a lower bound. In our one test, HSE06 put the emission of C in GaN 0.6 eV too low.", "In r²SCAN another spin lay about as low at a charge of −1. The hybrid wasn't run with that spin, so such a charge may be more stable than it seems here.", "The functionals r²SCAN+rVV10, HSE06 and DD-RSH-CAM agree that this defect can turn negative (an acceptor level), and that it is stable at a charge of 0 and −1. A level counts here however deep it is, and needn't dope the crystal. Further charges may be stable in each. The one level that can be compared is (0/−1): r²SCAN+rVV10, HSE06 and DD-RSH-CAM put it 41%, 43% and 44% of the way up their gaps, and differ by 3% of the gap. These results aren't independent: each hybrid starts from r²SCAN+rVV10's structures and spins and tries no other charge, and r²SCAN+rVV10 takes HSE06's band edges.", "Across a series of dopants on W's site in this crystal, r²SCAN+rVV10, HSE06 and DD-RSH-CAM mostly agree on the trend of the levels that all three give as values. Among 15 dopants, 109 pairs of those levels have the same charges and lie at least 5% of the gap apart in some functional, and all three put 108 of these pairs in the same order. That leaves out any level that one of them doesn't settle, on which they may agree less. On whether a dopant can turn positive, negative, both or neither anywhere in the gap, they agree for 13 of the 15 whose stable charges all three give."]}, "run_times": {"this_property": ["Our DFT code, r²SCAN single point, 2 runs (6 atoms): 4 s (363 k-points) and 6 s (98 k-points) on 4 vCPUs.", "Our DFT code, r²SCAN single point with band energies, 3 runs (6 atoms): from 4 s (98 k-points, bands at 27 k-points) to 15 s (243 k-points, bands at 4 k-points) on 4 vCPUs, summing to 28 s.", "Our DFT code, HSE06 single point with band energies (6 atoms, 128 k-points, bands at 3 k-points): 21 s on 16 vCPUs (AMD EPYC).", "Our DFT code, r²SCAN DFPT Γ-point phonons, permittivity and Born charges with their ground state (6 atoms, 128 k-points, further k-points of its own for the field's response): 44 s on 4 vCPUs (AMD EPYC 9R45).", "pydefect, finite-size charge corrections, 18 runs: 1 to 3 s each on 4 vCPUs (AMD EPYC), summing to 41 s.", "Its runs, timed or not, include those on the perfect crystal, and the semilocal search for the defect's structures."]}}